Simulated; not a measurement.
{"material": "amorphous As₁₁Ge₁₁Se₆₂Te₁₆", "nominal_atomic_percent": {"As": 11.0, "Ge": 11.0, "Se": 62.0, "Te": 16.0}, "how_its_cells_were_made": "A learned potential (a NEP) cooled 6 melts of about 100 atoms (starting temperature 1200 K) at 0.7 K/ps, under 0.3 GPa, and another, PET-MAD, annealed them. VASP, in r²SCAN+rVV10 without spin, then relaxed each glass's atoms and volume at 0 K. The melts were cooled under a load, which was chosen to bring six trial glasses near their measured densities. So fast a quench leaves more disorder than a real glass has, and the composition may really crystallise or unmix.", "cell": "Number 6 of 6. One cell's values scatter about the glass's.", "atoms_in_the_cell": {"As": 12, "Ge": 11, "Se": 63, "Te": 16}, "structure": {"method": "A learned potential's quench, last relaxed in r²SCAN+rVV10 by our DFT code.", "cubic_cell_side_angstrom": 14.794, "positions_angstrom": {"As": [[9.55, 0.15, 13.4], [12.7, 0.01, 0.09], [5.61, 4.43, 1.4], [8.1, 1.82, 11.01], [7.57, 8.64, 9.28], [6.0, 0.52, 8.43], [14.75, 4.97, 3.58], [3.04, 5.45, 5.31], [10.96, 2.43, 6.46], [1.13, 11.07, 6.17], [14.73, 1.48, 11.36], [8.74, 8.34, 6.23]], "Ge": [[6.52, 11.95, 10.51], [1.62, 2.58, 7.45], [0.91, 14.28, 5.81], [9.91, 11.05, 4.19], [9.32, 13.5, 1.63], [0.09, 8.02, 13.39], [13.0, 13.18, 11.65], [3.41, 8.37, 7.02], [0.94, 7.79, 9.63], [13.25, 9.8, 10.73], [4.22, 4.21, 12.12]], "Se": [[8.69, 10.17, 7.76], [5.82, 1.01, 10.8], [5.63, 7.75, 6.41], [9.27, 6.64, 14.68], [12.18, 7.98, 9.64], [10.57, 4.63, 11.74], [2.02, 9.17, 14.18], [12.52, 0.57, 10.94], [8.83, 9.11, 11.27], [7.07, 6.5, 11.57], [12.81, 3.55, 7.54], [0.73, 10.1, 10.12], [5.46, 6.08, 3.21], [7.91, 1.8, 7.61], [3.18, 2.25, 9.2], [11.81, 10.36, 5.48], [13.97, 3.42, 2.0], [9.29, 13.11, 5.21], [3.67, 6.35, 12.93], [0.46, 6.51, 11.59], [13.51, 8.79, 2.85], [6.72, 13.03, 8.38], [7.84, 13.77, 3.48], [10.74, 6.69, 12.8], [7.91, 3.82, 1.63], [10.72, 0.63, 1.43], [10.15, 1.15, 8.35], [11.67, 3.54, 2.76], [14.33, 6.2, 0.07], [7.98, 13.42, 14.5], [3.13, 7.17, 9.05], [14.3, 1.86, 8.29], [2.71, 1.04, 6.01], [3.31, 10.71, 7.18], [10.59, 11.5, 1.95], [11.14, 8.15, 5.89], [13.78, 0.68, 5.06], [14.19, 13.77, 1.76], [8.74, 11.48, 11.26], [0.56, 12.9, 11.81], [1.96, 7.66, 5.24], [1.17, 4.77, 6.73], [14.1, 3.35, 12.8], [2.3, 3.82, 10.75], [6.37, 4.27, 11.04], [4.09, 13.64, 1.43], [11.98, 12.79, 13.79], [4.59, 2.44, 13.71], [6.15, 2.33, 2.46], [0.24, 7.22, 2.1], [0.71, 0.03, 13.17], [1.74, 12.61, 4.37], [8.13, 2.13, 13.39], [2.26, 4.5, 3.21], [8.23, 9.4, 4.14], [9.91, 4.58, 6.89], [5.11, 12.69, 12.25], [9.14, 14.39, 11.06], [12.02, 11.71, 10.11], [0.43, 12.86, 7.64], [2.47, 12.78, 14.74], [13.04, 9.51, 13.09], [5.58, 9.86, 9.82]], "Te": [[11.11, 7.78, 1.44], [3.94, 7.52, 1.64], [11.44, 5.95, 3.53], [6.1, 3.72, 5.69], [6.05, 5.57, 7.72], [0.86, 11.0, 0.84], [11.66, 3.09, 13.43], [8.65, 4.61, 4.63], [2.33, 2.43, 0.18], [6.58, 10.66, 0.98], [3.07, 1.0, 2.41], [5.53, 10.3, 13.28], [12.72, 13.58, 3.81], [13.89, 7.42, 7.84], [4.44, 10.0, 2.6], [6.01, 6.96, 13.91]]}}, "density": {"method": "The volume that VASP's r²SCAN+rVV10 gave after the learned potential's quench.", "known_error": "It was about 4% under the measured density in 32 chalcogenide glasses and films.", "g_per_cm3": 4.47}, "thermal_conductivity": {"method": "Calculated by the harmonic theory of Allen and Feldman, in r²SCAN+rVV10 without spin, by our plane-wave PAW DFT code. That relaxed the cell's atoms again at its volume, to 0.003 eV/Å, and found its force constants by perturbation theory, at 300 eV and Γ. They were interpolated to 4×4×4 wavevectors, with the long-ranged forces of the Born charges. A mode's diffusivity sums its couplings to the others by the heat flux, and we gave that sum's delta function a Gaussian's standard deviation of 0.34 meV, which is four spacings of the lower half of the modes. The modes have Bose–Einstein statistics, and the structure is frozen at every temperature. Anharmonicity, the long free paths of sound waves, any electrons' heat and a film's interfaces are left out.", "known_error": "It usually reads low, and it failed its check on changes. For about 35 chalcogenide glasses and films at room temperature, it gave a median of about 0.75 of the measured value, and 0.6 to 1.15 for eight in ten. Most bulk selenides read about 0.7, as did Ge₂Sb₂Te₅, the best-measured film, while one laboratory's films and two Te-rich glasses mostly read high. It followed the changes among bulk Ge–Ga–Se glasses, but among like tellurides it did worse than assuming none. Other temperatures are unchecked, and many such glasses soften or crystallise below 600 K.", "cautions": ["Some of these results are doubtful; see the notes after them."], "at_300_k_w_per_m_k": 0.131, "along_x_y_and_z_at_300_k_w_per_m_k": [0.113, 0.139, 0.142], "by_temperature_w_per_m_k": {"100 K": 0.121, "150 K": 0.127, "200 K": 0.129, "250 K": 0.131, "300 K": 0.131, "400 K": 0.132, "500 K": 0.132, "600 K": 0.133}, "notes_on_the_results": {"cautions": ["In this cell, some interpolated modes away from Γ are imaginary, and are left out."]}}, "dielectric_response": {"method": "Perturbation theory in r²SCAN+rVV10 by our DFT code, on one shifted k-point, with the ions' part from the harmonic modes at Γ. One soft mode can dominate that part in a cell.", "known_error": "These weren't checked against measurements, and defect levels in a quenched cell's gap can inflate them. In 99 chalcogenide cells the electronic constant was a median 6% above that of a method in VASP, and the static one 9%. In this cell, the program warned that the k-points may be too few for this response.", "electronic_dielectric_constant": 8.39, "static_dielectric_constant": 15.5, "mean_born_charges_e": {"As": 1.94, "Ge": 2.56, "Se": -0.97, "Te": 0.62}}, "run_times": ["r²SCAN+rVV10 relaxation, perturbation theory with a field and Allen–Feldman sums in our DFT code (102 atoms): 3,530 s on 16 vCPUs (AMD EPYC)."]}